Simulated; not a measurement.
{"formula": "RbFe2SnBr8", "space_group": "P1", "property": "orbital make-up of the electronic states", "method": {"name": "r²SCAN+U+rVV10 (U = 2.5 eV on Fe), with Löwdin's projections of the states", "program": "our DFT code", "known_error": "In our tests on eleven compounds of Cr to Ni, VASP's U, which acts on other orbitals than our DFT code's, gave the d states 1 to 9 points more of the valence edge, in one made the lowest empty state another band's, and moved the d states' centre up by up to 0.4 eV and the anion's p down by up to 0.6 in the five where those were compared, while another choice of orbitals often changes a share by 10 to 60% of itself."}, "notes": ["Our DFT code projects the states on free atoms' orbitals, made orthogonal by Löwdin's method, and our own script averages over energy, so counts and shares are approximate.", "A shell's centre is the mean energy of the middle 80% of its filled states, over all its element's atoms, and its marks are the means around their 10% and 90% points. Its count includes its share of the bonds, so a formally empty shell has one too.", "Energies are from the valence-band top, and states are counted down to −12 eV, or −17 for Rb 4p, Sn 5s, Sn 5p and Br 4p. A shell may have gaps between its marks, so its centre is a mean and needn't be a level. Weight in a distant band can pull a mark far out, and the centre too.", "The U lowers the filled states of the shell that it acts on and raises the empty ones, so these figures depend on its size.", "The shares of the highest filled and the lowest empty state are means over any states that are degenerate with them. Those within 0.3 eV can differ, since a flatter band nearby can outweigh that state.", "The rest of the states lies in shells that aren't named, such as most elements' outer s, or in no orbital, as between the atoms. Most metals' empty p shells aren't projected on, so their neighbours' counts and shares take in part of that weight.", "These states are calculated without spin–orbit coupling, which would split Br 4p, Rb 4p and Sn 5p.", "The remaining notes are on the crystal's structure and ground state.", "In our tests on five chlorides and bromides, the gap in r²SCAN with a U was up to 1.5 eV too narrow.", "r²SCAN+U+rVV10 can choose the wrong magnetic order, or give one to a crystal that really has none.", "With a U, an order of the d orbitals can distort a crystal far more than it really does."], "caution": "The crystal's structure or ground state is in some doubt; see the notes after the results.", "values": {"filled_shells": {"Rb 4p": {"electrons_per_atom": 6.0, "centre_eV": -9.75, "lower_mark_eV": -9.8, "upper_mark_eV": -9.7}, "Fe 3d": {"electrons_per_atom": 6.1, "centre_eV": -4.8, "lower_mark_eV": -6.7, "upper_mark_eV": -1.1}, "Sn 5s": {"electrons_per_atom": 1.9, "centre_eV": -4.99, "lower_mark_eV": -7.4, "upper_mark_eV": -0.5}, "Sn 5p": {"electrons_per_atom": 1.5, "centre_eV": null, "lower_mark_eV": null, "upper_mark_eV": -1.2}, "Br 4p": {"electrons_per_atom": 5.5, "centre_eV": -2.06, "lower_mark_eV": -3.9, "upper_mark_eV": -0.9}}, "shares_within_0.3_eV_of_the_valence_band_top_percent": {"Fe 3d": 55, "Br 4p": 32, "Sn 5s": 6, "Sn 5p": 4, "the rest": 2}, "shares_within_0.3_eV_of_the_conduction_band_bottom_percent": {"Fe 3d": 77, "Br 4p": 20, "Sn 5p": 1, "the rest": 2}, "shares_of_the_highest_filled_state_percent": {"Fe 3d": 49, "Br 4p": 34, "Sn 5s": 10, "Sn 5p": 5, "the rest": 1}, "shares_of_the_lowest_empty_state_percent": {"Fe 3d": 73, "Br 4p": 22, "Sn 5p": 2, "the rest": 3}}, "structure": {"cell": {"a": 6.228, "b": 6.507, "c": 11.133, "alpha": 87.2, "beta": 86.32, "gamma": 63.47}, "sites": [["Rb", "1a", 0, 0, 0], ["Fe", "1a", 0.2313, 0.3539, 0.2563], ["Fe", "1a", 0.6454, 0.5878, 0.7432], ["Sn", "1a", 0.8907, 0.057, 0.4724], ["Br", "1a", 0.1578, 0.753, 0.2838], ["Br", "1a", 0.2698, 0.9015, 0.7165], ["Br", "1a", 0.3933, 0.2251, 0.0588], ["Br", "1a", 0.4635, 0.0669, 0.4127], ["Br", "1a", 0.5992, 0.2491, 0.7283], ["Br", "1a", 0.7646, 0.6022, 0.9373], ["Br", "1a", 0.8177, 0.3804, 0.2831], ["Br", "1a", 0.9361, 0.5739, 0.5919]], "relaxed_in": "r²SCAN+U+rVV10 (U = 2.5 eV on Fe)", "starting_structure": "a calculated one from the Alexandria database"}, "ground_state": {"method": "r²SCAN+U+rVV10", "program": "our DFT code", "energy_above_hull_meV_per_atom": 104, "magnetic_order": "antiferromagnetic"}, "notes_on_the_results": {"notes": ["Part of Sn 5p lies far down, among the s bands, which pull its lower mark down to −14.3 eV, and can pull its centre too, which comes out at −4.12 eV, so neither is given as a value.", "The highest energy at which Rb 4p holds most of the states is −9.67 eV, and the next band begins 2.80 eV above that.", "The remaining notes are on the crystal's structure and ground state.", "The crystal's relaxation began in space group P-3 with 12 atoms in the primitive cell, and didn't keep that symmetry.", "The electrons with a U may settle in several states, and this is the lowest that a search found in this cell."]}, "run_times": {"this_property": ["Our DFT code, r²SCAN+U+rVV10 single point with density of states (24 atoms, 36 k-points, 225-point k-mesh for the density of states, spin-polarised): 6.8 min on 16 vCPUs (Intel Xeon)."]}}